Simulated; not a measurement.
{"formula": "V2W6Mo", "space_group": "P-3m1", "property": "relaxed structure and formation energy", "method": {"name": "r²SCAN", "program": "our DFT code", "known_error": "On alloys and other crystals with few anions or none in our tests, it missed measured formation enthalpies by 0.05 eV per atom and volumes by 1.5% on average. Its competing phases and elements may have used any of our builds. Put on one zero, their energies agreed within 0.13 meV per atom in nine of ten, but about one magnetic run in fifty ended in another state."}, "notes": ["A learned potential took the relaxation's first steps, and DFT finished it. No distortion of lower symmetry was looked for, except any that an order of spins or orbitals brings, so the crystal may be unstable against one.", "The values with spin–orbit coupling rest on a further run, with no atom moved. All the others leave it out. In our tests on six compounds, our DFT code and VASP differed by 0.01 eV per atom on average in the coupling's effect on the formation energy.", "The hull is built from a list of measured and predicted phases of these elements, in the same method. Most of those were relaxed by a learned potential and then loosely by DFT, which in a few left the potential's cell as it was.", "In our tests the cohesive energies of 22 transition metals missed by 0.4 eV per atom on average, and a compound carries its elements' errors in proportion.", "The states at the Fermi level are averaged over about 0.1 eV.", "A label such as W1 counts that element's sites, in the structure's order.", "The formation energy is relative to bcc V, bcc W and bcc Mo.", "Our list of phases has no other structure of this formula, so none was compared."], "structure": {"cell": {"a": 4.434, "c": 8.092}, "sites": [["V", "2d", "1/3", "2/3", 0.4455], ["W", "2c", 0, 0, 0.3371], ["W", "2d", "1/3", "2/3", 0.113], ["W", "2d", "1/3", "2/3", 0.7727], ["Mo", "1a", 0, 0, 0]], "relaxed_in": "r²SCAN", "before_relaxation": {"source": "a calculated one from the Alexandria database", "space_group": "P-3m1", "cell": {"a": 4.45, "c": 8.162}, "sites": [["V", "2d", "1/3", "2/3", 0.4457], ["W", "2c", 0, 0, 0.3374], ["W", "2d", "1/3", "2/3", 0.1133], ["W", "2d", "1/3", "2/3", 0.7727], ["Mo", "1a", 0, 0, 0]]}}, "values": {"formation_energy_eV_per_atom": -0.069, "energy_above_hull_meV_per_atom": 22, "cohesive_energy_eV_per_atom": 7.04, "band_gap_eV": 0.0, "states_at_fermi_level_per_eV_per_atom": 0.4, "unenhanced_sommerfeld_coefficient_mJ_per_K2_per_mol_of_atoms": 0.95, "density_g_per_cm3": 15.68, "volume_Å3_per_atom": 15.31, "magnetic_order": "none", "formation_energy_with_spin_orbit_eV_per_atom": -0.057, "band_gap_with_spin_orbit_eV": 0.0, "states_at_fermi_level_with_spin_orbit_per_eV_per_atom": 0.38, "dimensions_of_bonding": 3, "is_polar": false, "nearest_neighbours_Å": {"W–W": 2.64, "V–W": 2.65, "W–Mo": 2.72}, "neighbours": {"V": "11 W (5 at 2.65 to 2.71 and 6 at 3.11 Å) and 3 V at 2.71 Å", "W1": "7 W (1 at 2.64, 3 at 2.71 and 3 at 3.14 Å), 6 V (3 at 2.71 and 3 at 3.11 Å) and 1 Mo at 2.73 Å", "W2": "1 V at 2.69 Å, 3 Mo at 2.72 Å and 10 W (4 at 2.72 to 2.75 and 6 at 3.14 to 3.15 Å)", "W3": "4 V (1 at 2.65 and 3 at 3.11 Å), 7 W (3 at 2.71, 3 at 2.72 and 1 at 2.75 Å) and 3 Mo at 3.15 Å", "Mo": "14 W (6 at 2.72, 2 at 2.73 and 6 at 3.15 Å)"}, "lowest_mixture_of_other_formulas": [{"formula": "V2W7", "space_group": "P-3m1", "share_of_atoms": 0.75, "formation_energy_eV_per_atom": -0.087, "structure_is_by_analogy": true}, {"formula": "V2W3Mo4", "space_group": "P-3m1", "share_of_atoms": 0.25, "formation_energy_eV_per_atom": -0.103, "structure_is_by_analogy": true}], "energy_above_that_mixture_meV_per_atom": 22}, "notes_on_the_results": {"notes": ["No lower state came from starting with parallel or opposed spins."]}, "run_times": {"relaxation_and_ground_state": ["The learned potential PET-OMat, first guess at the structure, which DFT may not use (9 atoms): 9 s on 4 vCPUs (AMD EPYC).", "Our DFT code, r²SCAN single point, 7 runs (9 atoms): from 8 s (75 k-points, spin-polarised) to 17 s (288 k-points, spin-polarised, light settings) on 4 vCPUs (AMD EPYC), summing to 89 s.", "Our DFT code, r²SCAN single point, 4 runs (18 atoms, 144 k-points, spin-polarised, light settings): 11 to 18 s each on 16 vCPUs (AMD EPYC), summing to 57 s.", "Our DFT code, r²SCAN relaxation (9 atoms, 375 k-points, 5 steps): 11 s on 16 vCPUs (AMD EPYC).", "Our DFT code, r²SCAN single point with band energies (9 atoms, 375 k-points, bands at 208 k-points): 10 s on 16 vCPUs (AMD EPYC).", "Our DFT code, r²SCAN single point with density of states (9 atoms, 196 k-points, 1,568-point k-mesh for the density of states): 9 s on 16 vCPUs (AMD EPYC).", "Our DFT code, r²SCAN+SOC single point with density of states (9 atoms, 196 k-points, 1,568-point k-mesh for the density of states): 24 s on 16 vCPUs (AMD EPYC).", "Together these used 36 vCPU-minutes."]}}